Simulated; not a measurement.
{"formula": "Ag2Hg2US6", "space_group": "C2/m", "property": "refractive index and optical absorption", "method": {"name": "r²SCAN+rVV10 by independent particles, moved to HSE06's gap, without excitons, local fields, phonons or spin–orbit coupling", "program": "dft", "known_error": "In our tests on 54 crystals with direct gaps over 1.2 eV, it missed the refractive index measured below the gap by 3% on average, while Abbe numbers were about a quarter too high, and absorption near the edge was often only half the measured."}, "notes": ["The onsets share the error of HSE06's gap. In our three tests on gaps that end in an empty f level, HSE06 without spin–orbit coupling lay 0 to 1.1 eV above the measured optical gap.", "Coordinates of k are in the reciprocal axes of the conventional cell.", "The remaining notes are on the crystal's structure and ground state.", "r²SCAN+rVV10 puts Cu's and Ag's filled d levels too high, so such a compound's gap is typically 0.6 to 1.1 eV too narrow, and can close.", "With spin–orbit coupling a gap in r²SCAN+rVV10 is usually too narrow, so it needn't be nearer the real one than the gap without."], "caution": "Some of these results are doubtful; see the notes after them.", "values": {"refractive_index_at_long_wavelengths": 3.06, "electronic_permittivity": 9.38, "refractive_index_at_589_nm": 2.87, "refractive_index_at_589_nm_by_polarisation": {"along b": 2.18, "at 49° from a": 3.05, "at 37° from c": 3.35}, "birefringence_at_long_wavelengths": 0.351, "birefringence_at_589_nm": 1.168, "abbe_number": null, "onset_of_direct_absorption_at_1_per_μm_eV": 1.25, "onset_above_band_gap_eV": 0.05, "onset_of_direct_absorption_at_10_per_μm_eV": 1.66, "direct_absorption_at_589_nm_per_μm": 28, "efficiency_of_an_ideal_solar_cell_0.5_μm_thick_by_direct_absorption_percent": 29.3}, "structure": {"cell": {"a": 6.947, "b": 11.141, "c": 6.749, "beta": 102.51}, "sites": [["Ag", "4g", 0, 0.3183, 0], ["Hg", "4h", 0, 0.1564, 0.5], ["U", "2a", 0, 0, 0], ["S", "4i", 0.2817, 0, 0.8254], ["S", "8j", 0.1973, 0.1628, 0.2517]], "relaxed_in": "r²SCAN+rVV10", "starting_structure": "a calculated one from the Alexandria database"}, "ground_state": {"method": "r²SCAN+rVV10", "program": "dft", "energy_above_hull_meV_per_atom": 93, "magnetic_order": "none"}, "notes_on_the_results": {"notes": ["Every transition is moved up by 0.99 eV, which makes the least direct gap 1.20 eV, as in HSE06. That is also its band gap.", "The transition across r²SCAN+rVV10's least direct gap, at the zone-boundary point k = (0, 1, 0), is forbidden or nearly so: its Kane energy 2|p|²/m is under 0.01 eV. No transition at that point up to 3.0 eV higher has a mean Kane energy of 1 eV.", "Some polarisation reaches 1 per μm at 1.20 eV, and at 1.55 eV all of them do, a spread of 0.35 eV. The first polarisation lies along b and the last at 25° from a, 90° apart. In between, the strongest absorption falls back to 1.7 per μm, at 1.40 eV.", "Up to 8 eV, the mean ε₂, smoothed by 0.1 eV, has peaks of 8.9 at 1.9 eV and 10 at 5.0 eV.", "Light of 589 nm lies above the direct gap, so the index there is the real part of a complex one, which we haven't tested and which can change fast with the wavelength. The mean index doesn't rise from 656 nm to 486, where it is 3.60 and 2.83, so it has no Abbe number.", "The mean indices, the absorption, its onsets and the efficiency are from n and k averaged over the three principal polarisations, whose permittivities are the eigenvalues of the complex tensor. The electronic permittivity is the mean of those eigenvalues in the static limit, and so needn't be the mean index squared. At 589 nm the three polarisations have indices of 2.18, 3.21 and 3.21, and coefficients 4πk/λ of 50, 9.4 and 24 per μm. The principal polarisations aren't all linear here, so their indices differ from those of linear ones, which give the birefringence. The onsets that are given for single polarisations are for linear ones, which needn't be these. Where the polarisations differ much, a real film or powder can be far from their mean, depending on its grains' size and orientation. Strong transitions at lower photon energies push at least one polarisation's ε₁ near or below zero there. Local fields and those transitions' lifetimes would move and weaken that resonance, so the values at this wavelength are only rough.", "Sunlight (AM1.5G) offers 40.1 mA/cm² above the band gap of 1.20 eV, of which a film 500 nm thick on a mirror, with no reflection at its front, absorbs 35.4. With only the radiative loss of a perfect absorber with that gap, a film's efficiency would be 29.3%. That is as uncertain as the absorption near the edge.", "The shift exceeds the gap that it corrects, so the strength of the absorption near the edge is uncertain. With an empty 5f shell, the real absorption can begin far under HSE06's gap. UO₃'s begins about 1 eV under it (Wei et al., Chem. Sci. 16, 6744, 2025), and uranyl salts absorb from 2.5 eV (Skrodzki et al., Sci. Rep. 8, 11629, 2018), though our HSE06 gives UO₂F₂ a gap of 5.0 eV. If p, d or f levels of Hg and uranium form a band edge, spin–orbit coupling mixes them, which can brighten a weak or forbidden transition, though not one that parity forbids, and can shrink the spread between polarisations. r²SCAN+rVV10 misplaces the f levels of uranium, so the transitions from or to them are unreliable.", "Spin–orbit coupling, which is left out, narrows the least direct gap by 0.23 eV, and may move the onsets by as much.", "The remaining notes are on the crystal's structure and ground state.", "The crystal's relaxation moved far from the starting structure."]}, "run_times": {"this_property": ["HSE06 single point with band energies (11 atoms, 4×4×4 k-mesh, bands at 3 k-points): 4.2 min on 16 vCPUs (Intel Xeon).", "r²SCAN+rVV10 single point with independent-particle optics (11 atoms, 128 k-points, 64-point k-mesh for the optics, 124 bands, k·p interpolation between the k-points): 2.9 min on 4 vCPUs (Intel Xeon).", "r²SCAN+rVV10 single point with independent-particle optics (11 atoms, 128 k-points, 1 k-point for the optics, 27 empty bands): 2.1 min on 4 vCPUs (Intel Xeon).", "Together these used 88 vCPU-minutes."]}}